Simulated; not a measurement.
{"formula": "LaB6", "space_group": "Pm-3m", "property": "vacancy", "of": {"defect": "La vacancy", "charge": 0}, "method": {"name": "r²SCAN supercell, relaxed in a fixed cell", "program": "dft", "known_error": "In 25 pure metals the vacancy's energy was 0.3 eV from the measured one on average and up to 1.1 eV off; no alloy or metallic compound was checked, and of magnetic compounds only two oxides, whose O vacancies were 0.3 and 0.9 eV too high."}, "notes": ["It is in a supercell of 63 atoms that repeats every 9.3 Å.", "Its cell was run without spin, so no moment was looked for.", "In the compound the chemical potential of La is at most its element's, and wherever it is lower, the vacancy costs less by as much."], "structure": {"cell": {"a": 4.153}, "sites": [["La", "1a", 0, 0, 0], ["B", "6f", 0.2, 0.5, 0.5]], "relaxed_in": "r²SCAN", "starting_structure": "a measured one from the Crystallography Open Database"}, "values": {"formation_energy_with_its_atom_put_in_its_element_eV": 4.13, "the_same_with_no_atom_moved_eV": 4.2, "element_as": "double hcp La (space group P6_3/mmc)", "change_of_net_moment_muB": null}, "ground_state": {"method": "r²SCAN", "program": "dft", "energy_above_hull_meV_per_atom": 0, "magnetic_order": "none"}, "notes_on_the_results": {"notes": ["Relaxing moves the nearest atoms: 24 B by 0.01 Å inwards.", "A learned potential (PET-OMat) gave DFT its first guess, and found no other low minimum by pushing the atoms around this vacancy."]}, "run_times": {"this_property": ["The learned potential PET-OMat, relaxations of a supercell with a vacancy (62 atoms, 1 defect position): 41 s on 16 vCPUs (AMD EPYC).", "r²SCAN relaxation in a fixed cell, 2 runs (3×3×3 k-mesh, 4 steps): 5 s (63 atoms) and 7 s (62 atoms) on 16 vCPUs.", "r²SCAN single point, 2 runs (7 atoms): 10 s (2,916 k-points) and 14 s (243 k-points) on 4 vCPUs (Intel Xeon).", "r²SCAN single point, 2 runs (62 atoms): 5 s (3×3×3 k-mesh) and 35 s (324 k-points) on 16 vCPUs.", "Together these used 26 vCPU-minutes.", "Its runs, timed or not, include those on the perfect crystal, but not any shared ones behind its element's energy."]}}